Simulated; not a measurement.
{"formula": "CuCrZrS4", "space_group": "Cm", "property": "orbital make-up of the electronic states", "method": {"name": "r²SCAN, with Löwdin's projections of the states", "program": "our DFT code", "known_error": "In our tests on 61 crystals, our DFT code and VASP agreed within 0.05 eV on a centre and 1 point on a share nine times in ten, but another choice of orbitals often changes a share by 10 to 60% of itself, and typically moves a centre by 0.1 eV, or by 0.3 for an early metal's d and 0.7 for a metal's p."}, "notes": ["Our DFT code projects the states on free atoms' orbitals, made orthogonal by Löwdin's method, and our own script averages over energy, so counts and shares are approximate.", "A shell's centre is the mean energy of the middle 80% of its filled states, over all its element's atoms, and its marks are the means around their 10% and 90% points. Its count includes its share of the bonds, so a formally empty shell has one too.", "The shares of the highest filled and the lowest empty state are means over any states that are degenerate with them. Those within 0.3 eV can differ, since a flatter band nearby can outweigh that state.", "The rest of the states lies in shells that aren't named, such as most elements' outer s, or in no orbital, as between the atoms. Most metals' empty p shells aren't projected on, so their neighbours' counts and shares take in part of that weight.", "The remaining notes are on the crystal's structure and ground state.", "r²SCAN can choose the wrong magnetic order, or give one to a crystal that really has none."], "caution": "The crystal's structure or ground state is in some doubt; see the notes after the results.", "values": {"filled_shells": {"Cu 3d": {"electrons_per_atom": 9.7, "centre_eV": -1.84, "lower_mark_eV": -3.9, "upper_mark_eV": -0.7}, "Cr 3d": {"electrons_per_atom": 4.7, "centre_eV": -2.48, "lower_mark_eV": -5.5, "upper_mark_eV": -0.9}, "Zr 4d": {"electrons_per_atom": 2.6, "centre_eV": null, "lower_mark_eV": null, "upper_mark_eV": -1.4}, "S 3p": {"electrons_per_atom": 4.7, "centre_eV": -3.32, "lower_mark_eV": -5.2, "upper_mark_eV": -1.0}}, "shares_within_0.3_eV_of_the_valence_band_top_percent": {"S 3p": 49, "Cu 3d": 34, "Cr 3d": 11, "Zr 4d": 2, "the rest": 3}, "shares_within_0.3_eV_of_the_conduction_band_bottom_percent": {"Zr 4d": 51, "Cr 3d": 22, "S 3p": 16, "Cu 3d": 2, "the rest": 9}, "shares_of_the_highest_filled_state_percent": {"S 3p": 69, "Cu 3d": 28, "Zr 4d": 1, "the rest": 2}, "shares_of_the_lowest_empty_state_percent": {"Zr 4d": 64, "S 3p": 16, "Cr 3d": 8, "Cu 3d": 2, "the rest": 9}}, "structure": {"cell": {"a": 16.245, "b": 3.599, "c": 6.189, "beta": 130.21}, "sites": [["Cu", "2a", 0, 0, 0], ["Cr", "2a", 0.2179, 0, 0.3703], ["Zr", "2a", 0.712, 0, 0.8662], ["S", "2a", 0.0973, 0, 0.4848], ["S", "2a", 0.3265, 0, 0.2308], ["S", "2a", 0.5959, 0, 0.0099], ["S", "2a", 0.8229, 0, 0.698]], "relaxed_in": "r²SCAN", "starting_structure": "a calculated one from the Materials Project"}, "ground_state": {"method": "r²SCAN", "program": "our DFT code", "energy_above_hull_meV_per_atom": 52, "magnetic_order": "antiferromagnetic"}, "notes_on_the_results": {"notes": ["Part of Zr 4d lies far down, among the s bands, which pull its lower mark down to −10.8 eV, and can pull its centre too, which comes out at −3.97 eV, so neither is given as a value.", "Energies are from the valence-band top, and states are counted down to −12 eV, or −17 for Cr 3d, Zr 4d and S 3p. A shell may have gaps between its marks, so its centre is a mean and needn't be a level. Weight in a distant band can pull a mark far out, and the centre too.", "The remaining notes are on the crystal's structure and ground state.", "The crystal's relaxation moved far from the starting structure.", "The crystal lies 52 meV per atom above another structure of this formula, one from the Materials Project in space group Imma.", "Without a U, the gap in r²SCAN of a compound with moments on an open d shell can be several times too narrow."]}, "run_times": {"this_property": ["Our DFT code, r²SCAN single point with density of states (14 atoms, 243 k-points, 1,280-point k-mesh for the density of states, spin-polarised): 3.2 min on 16 vCPUs (Intel Xeon)."]}}